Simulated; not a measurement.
{"formula": "Y2IrCu2", "space_group": "C2/m", "property": "orbital make-up of the electronic states", "method": {"name": "r²SCAN, with Löwdin's projections of the states", "program": "our DFT code", "known_error": "In our tests on 61 crystals, our DFT code and VASP agreed within 0.05 eV on a centre and 1 point on a share nine times in ten, but another choice of orbitals often changes a share by 10 to 60% of itself, and typically moves a centre by 0.1 eV, or by 0.3 for an early metal's d and 0.7 for a metal's p."}, "notes": ["Our DFT code projects the states on free atoms' orbitals, made orthogonal by Löwdin's method, and our own script averages over energy, so counts and shares are approximate.", "A shell's centre is the mean energy of the middle 80% of its filled states, over all its element's atoms, and its marks are the means around their 10% and 90% points. Its count includes its share of the bonds, so a formally empty shell has one too.", "Energies are from the Fermi level, and states are counted down to −12 eV, or −17 for Y 4d. A shell may have gaps between its marks, so its centre is a mean and needn't be a level. Weight in a distant band can pull a mark far out, and the centre too.", "Densities of states are of both spins, and are converged to about 5%, except beside narrow peaks and in dips. Those at the Fermi level are averaged over about 0.1 eV, so beside a steep edge they take in its tail.", "The rest of the states lies in shells that aren't named, such as most elements' outer s, or in no orbital, as between the atoms. Most metals' empty p shells aren't projected on, so their neighbours' counts and shares take in part of that weight.", "The d shell of Y is wide enough to take in part of the neighbours' states, so its weight in the filled states and at the Fermi level can be too high.", "These states are calculated without spin–orbit coupling, which would split Ir 5d."], "structure": {"cell": {"a": 9.96, "b": 4.027, "c": 10.746, "beta": 113.48}, "sites": [["Y", "4i", 0.0162, 0, 0.3414], ["Y", "4i", 0.1985, 0, 0.1239], ["Ir", "4i", 0.2848, 0, 0.6773], ["Cu", "4i", 0.3579, 0, 0.4501], ["Cu", "4i", 0.4823, 0, 0.1076]], "relaxed_in": "r²SCAN", "starting_structure": "a calculated one from the Alexandria database"}, "values": {"filled_shells": {"Y 4d": {"electrons_per_atom": 2.1, "centre_eV": -2.37, "lower_mark_eV": -4.6, "upper_mark_eV": -0.3}, "Ir 5d": {"electrons_per_atom": 8.3, "centre_eV": -2.56, "lower_mark_eV": -4.1, "upper_mark_eV": -1.1}, "Cu 3d": {"electrons_per_atom": 9.7, "centre_eV": -3.12, "lower_mark_eV": -3.9, "upper_mark_eV": -1.8}}, "states_at_the_fermi_level_per_eV_per_atom": 0.49, "mean_states_per_eV_per_atom_in_ranges_from_the_fermi_level": {"−1.5 to 0 eV": 0.64, "−0.3 to 0 eV": 0.52, "0 to 0.3 eV": 0.5, "0 to 1.5 eV": 0.68}, "shares_at_the_fermi_level_percent": {"Y 4d": 52, "Ir 5d": 13, "Cu 3d": 7, "the rest": 28}, "states_at_the_fermi_level_per_eV_per_atom_of_its_element": {"Y 4d": 0.64, "Ir 5d": 0.33, "Cu 3d": 0.084}}, "ground_state": {"method": "r²SCAN", "program": "our DFT code", "energy_above_hull_meV_per_atom": 77, "magnetic_order": "none"}, "notes_on_the_results": {"notes": ["Within 1.5 eV of the Fermi level the density of states, per eV and atom and averaged over about 0.1 eV, is highest (1.49) at the lower end of that range. Within 1.5 eV of the Fermi level it is lowest (0.48) at −0.05 eV."]}, "run_times": {"this_property": ["Our DFT code, r²SCAN single point with density of states (10 atoms, 10×10×10 k-mesh, 18×18×18 k-mesh for the density of states): 3.7 min on 16 vCPUs (Intel Xeon)."]}}